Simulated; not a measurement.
{"formula": "Y2Cu3AuGa4", "space_group": "P-4m2", "property": "Mössbauer parameters", "of": {"nucleus": "197Au"}, "method": {"name": "r²SCAN", "program": "dft", "known_error": "Those of linear gold(I) were 11 to 38% too small, and those of square-planar gold(III) up to 1.9 mm/s off, most of all where the measured one is near zero."}, "notes": ["Spin–orbit coupling is left out, which can move the gradients at and beside Au. In our tests it moved some heavy elements' by next to nothing, and Bi's in Bi₂Se₃ by over half.", "The line was fitted to shifts from −1.47 to +2.45 mm/s, so one outside that range may be further off."], "values": {"sites": {"Au": {"isomer_shift_mm_per_s": null, "quadrupole_splitting_mm_per_s": -0.77, "Vzz_1e21_V_per_m2": -7.23, "asymmetry": 0, "Vzz_axis": "along c"}}}, "structure": {"cell": {"a": 4.13, "c": 10.207}, "sites": [["Y", "2g", 0, 0.5, 0.2552], ["Cu", "1a", 0, 0, 0], ["Cu", "2g", 0, 0.5, 0.6279], ["Au", "1b", 0.5, 0.5, 0], ["Ga", "1c", 0.5, 0.5, 0.5], ["Ga", "1d", 0, 0, 0.5], ["Ga", "2g", 0, 0.5, 0.8575]], "relaxed_in": "r²SCAN", "starting_structure": "a calculated one from the Alexandria database"}, "ground_state": {"method": "r²SCAN", "program": "dft", "energy_above_hull_meV_per_atom": 30, "magnetic_order": "none"}, "notes_on_the_results": {"notes": ["The parameters are for atoms at rest. Velocities are for the γ ray of 77.3 keV. The splitting has the sign of eQVzz, for the ground level's tabulated quadrupole moment Q of +547 mb (Stone, IAEA, INDC(NDS)-0833, 2021).", "At Au the isomer shift comes out as +3.70 mm/s.", "By Löwdin's projections in the DFT code, Au's d orbitals hold 9.56 electrons, and dxy + dx²−y² − (dxz + dyz)/2 − dz² is +0.03, with z along the axis of Vzz. These counts move charge from anions to cations, so they compare only between sites with like neighbours, and to about 0.03 electron. A positive imbalance makes Vzz more positive, but uneven p orbitals, which aren't counted, often outweigh it.", "The isomer shift is against a source in Pt, from the density at the nucleus by a straight line that is fitted to the measured shifts of 12 sites. It misses those by nearly a fifth of their range, so the shift isn't given as a value."]}, "run_times": {"this_property": ["r²SCAN single point with electric field gradients (10 atoms, 2,250 k-points): 4.1 min on 4 vCPUs (Intel Xeon).", "r²SCAN single point with electric field gradients on a coarser k-mesh as a check (10 atoms, 1,024 k-points): 38 s on 4 vCPUs (Intel Xeon).", "r²SCAN single point (10 atoms, 486 k-points): 55 s on 4 vCPUs (AMD EPYC).", "Together these used 23 vCPU-minutes."]}}